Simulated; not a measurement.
{"formula": "Ba6BiB3S12", "space_group": "P2_1/c", "property": "relaxed structure and ground state", "method": {"name": "AM05", "program": "VASP 6.6.1", "in_general": "The crystal is relaxed with density functional theory in VASP, a plane-wave PAW code, using AM05, a GGA functional, with spin. DFT starts from a learned potential's guess (PET-MAD or PET-OMat) where that lies near the starting structure, and from the starting structure too where the guess goes far. A few collinear magnetic orders are tried wherever a moment survives, and the relaxation keeps the starting symmetry unless such an order lowers it. All this is at 0 K, for perfectly ordered crystals, without zero-point energy, spin–orbit coupling, a Hubbard U or long-range dispersion forces. VASP gives the energies, forces and stresses, and our own optimiser moves the atoms and the cell, with the stress corrected for the finite cutoff.", "caveats": ["Spin–orbit coupling, which is left out, may narrow this gap. In our tests on 266 insulators with bismuth, pooled over methods from PBE and r²SCAN to hybrids and G₀W₀, it took 0.45 eV off the gap in the median, and up to 1.7."]}, "values": {"volume_Å3_per_atom": 25.22, "density_g_per_cm3": 4.34, "band_gap_eV": 2.48, "least_direct_gap_eV": 2.48, "magnetic_order": "none"}, "structure": {"cell": {"a": 12.864, "b": 21.022, "c": 8.384, "beta": 101.83}, "sites": [["Ba", "4e", 0.0131, 0.1568, 0.3612], ["Ba", "4e", 0.1089, 0.6331, 0.6663], ["Ba", "4e", 0.2627, 0.0822, 0.0642], ["Ba", "4e", 0.2688, 0.0115, 0.5573], ["Ba", "4e", 0.3666, 0.639, 0.4098], ["Ba", "4e", 0.4865, 0.6649, 0.9714], ["Bi", "4e", 0.2604, 0.2459, 0.7372], ["B", "4e", 0.0572, 0.0071, 0.7688], ["B", "4e", 0.2404, 0.721, 0.0319], ["B", "4e", 0.4716, 0.5314, 0.7346], ["S", "4e", 0.0796, 0.0169, 0.2453], ["S", "4e", 0.0945, 0.0863, 0.71], ["S", "4e", 0.1064, 0.2051, 0.025], ["S", "4e", 0.143, 0.7334, 0.3941], ["S", "4e", 0.1645, 0.5473, 0.3523], ["S", "4e", 0.2256, 0.6352, 0.037], ["S", "4e", 0.2632, 0.1521, 0.4192], ["S", "4e", 0.3368, 0.5568, 0.7367], ["S", "4e", 0.3551, 0.7429, 0.6636], ["S", "4e", 0.4049, 0.206, 0.102], ["S", "4e", 0.4343, 0.0892, 0.8138], ["S", "4e", 0.4929, 0.5504, 0.2114]], "relaxed_in": "AM05", "starting_structure": "a measured one from the Crystallography Open Database", "before_relaxation": {"space_group": "P2_1/c", "cell": {"a": 12.946, "b": 21.17, "c": 8.421, "beta": 101.69}, "sites": [["Ba", "4e", 0.0121, 0.1581, 0.3697], ["Ba", "4e", 0.1096, 0.6322, 0.659], ["Ba", "4e", 0.2637, 0.0824, 0.0614], ["Ba", "4e", 0.2684, 0.012, 0.5496], ["Ba", "4e", 0.369, 0.6377, 0.4052], ["Ba", "4e", 0.4862, 0.6665, 0.9697], ["Bi", "4e", 0.26, 0.247, 0.738], ["B", "4e", 0.057, 0.0057, 0.7698], ["B", "4e", 0.2371, 0.7207, 0.0279], ["B", "4e", 0.472, 0.5306, 0.7349], ["S", "4e", 0.0785, 0.0187, 0.2383], ["S", "4e", 0.0923, 0.0848, 0.7096], ["S", "4e", 0.1096, 0.2049, 0.0266], ["S", "4e", 0.135, 0.7372, 0.3934], ["S", "4e", 0.1645, 0.5486, 0.3459], ["S", "4e", 0.2303, 0.6353, 0.0316], ["S", "4e", 0.2629, 0.1525, 0.4189], ["S", "4e", 0.3371, 0.5563, 0.7297], ["S", "4e", 0.3468, 0.74, 0.659], ["S", "4e", 0.4086, 0.206, 0.1158], ["S", "4e", 0.4334, 0.0874, 0.8146], ["S", "4e", 0.4934, 0.5497, 0.2036]]}}, "measured": ["The calculation began from the structure of COD 4342933 (Li et al., Inorganic Chemistry, 2015, doi:10.1021/acs.inorgchem.5b00189)."], "notes_on_the_results": {"notes": ["Relaxed Ba₆BiB₃S₁₂: space group P2_1/c, 88 atoms in the primitive cell, 25.22 Å³ per atom, 4.34 g/cm³", "Neighbours: Ba1 has 9 S (8 at 3.07 to 3.47 and 1 at 3.91 Å). Ba2 has 9 S (8 at 3.16 to 3.39 and 1 at 3.92 Å) [1 more S at 4.51 Å]. Ba3 and Ba6 have 9 S at 3.13 to 3.67 Å. Ba4 has 8 S at 3.13 to 3.32 Å. Ba5 has 9 S at 3.08 to 3.48 Å. Bi has 5 S (3 at 2.57 to 2.63 and 2 at 3.32 to 3.34 Å) [BiS₃ trigonal pyramid; 1 more S at 3.53 Å]. B1, B2 and B3 have 3 S at 1.80 to 1.83 Å. S1, S2, S11 and S12 have 1 B at 1.81 to 1.83 Å and 4 Ba at 3.13 to 3.38 Å. S3 has 1 Bi at 2.59 Å and 4 Ba at 3.25 to 3.44 Å. S4 and S9 have 1 B at 1.80 to 1.82 Å and 5 Ba (4 at 3.07 to 3.48 and 1 at 3.91 to 3.92 Å). S5, S6 and S8 have 1 B at 1.81 to 1.82 Å and 5 Ba at 3.13 to 3.56 Å. S7 and S10 have 2 Bi (1 at 2.57 to 2.63 and 1 at 3.32 to 3.34 Å) and 4 Ba at 3.15 to 3.67 Å. The shortest Ba–B distance is 3.42 Å and Ba–Bi 3.90 Å.", "DFT ends in this structure both from the starting structure and from a learned potential's guess.", "Elemental S couldn't be calculated in AM05, so there is no formation energy.", "Magnetism: no moments survive from a start with parallel spins.", "Band gap (AM05): 2.48 eV, direct, at a point near k = (0.08, 0.04, −0.16). The valence bands are as high at the zone-boundary point k = (0.5, 0, 0), to within 0.01 eV. Spin–orbit coupling, which is left out, may narrow this gap. In our tests on 266 insulators with bismuth, pooled over methods from PBE and r²SCAN to hybrids and G₀W₀, it took 0.45 eV off the gap in the median, and up to 1.7. Here k is in the reciprocal axes of the conventional cell."]}, "run_times": {"this_calculation": ["The learned potential PET-MAD, first guess at the structure, which DFT may not use (88 atoms): 37 s on 4 vCPUs (AMD EPYC).", "VASP, AM05 single point, 3 runs (88 atoms): from 22 min (4 k-points, spin-polarised, light settings) to 90 min (12 k-points) on 32 vCPUs, summing to 2.3 h.", "The learned potential PET-OMat, finite-difference Hessian to precondition DFT's relaxation, 3 runs (88 atoms): 25 to 35 s each on 4 vCPUs, summing to 91 s.", "VASP, AM05 relaxation, 3 runs (88 atoms): from 28 min (3 k-points, 3 steps) to 3.4 h (4 k-points, 6 steps) on 32 vCPUs, summing to 4.7 h.", "VASP, AM05 single point with band energies (88 atoms, 6 k-points, bands at 130 k-points): 5.5 h on 32 vCPUs (AMD EPYC).", "Together these used 398 vCPU-hours."]}}